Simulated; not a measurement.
{"formula": "LiCl", "space_group": "Fm-3m", "property": "the thermal expansion, the Grüneisen parameter, and the volume and bulk modulus when warm", "method": {"name": "quasi-harmonic phonons, starting from the crystal as relaxed in r²SCAN", "program": "The DFT code; the learned potential PET-OMAD; the learned potential PET-MAD; the learned potential PET-OMat", "settings": {"functional": "PBEsol", "axes": false}, "run_in": "PBEsol", "by_quantity": ["bulk modulus: PBEsol, Reuss's bound at 300 K, on the crystal relaxed again in that", "Grüneisen parameter, linear thermal expansion: PBEsol, quasi-harmonic to first order, at 300 K, on the crystal relaxed again in that", "heat capacity: PBEsol, quasi-harmonic to first order, at constant pressure, with the electrons' part, if any, at 300 K, on the crystal relaxed again in that"], "in_general": "Phonons at a few wavevectors are calculated with the crystal pulled and pushed, after relaxing it in the chosen functional. Grüneisen's relation gives the expansion, at the volume of 0 K. Further anharmonicity and magnetic disorder are left out. For 50 simple crystals at 300 K, PBEsol and r²SCAN were typically 5–10% off measurement, and one time in ten a quarter off (Adachi, 2009; Corruccini and Gniewek, 1961; others). The DFT code gives the forces and stresses. Our own scripts take the compliance and the phonons by finite differences, and sum over the modes. Learned potentials, on structures that they relaxed, usually guide the choice of wavevectors and swelling.", "caveats": ["Learned potentials only chose its wavevectors and screened its stability.", "Here the full approximation takes each frequency as a straight line in the strain. In our test on seven cubic crystals, a fifth to a third of its rise over the first-order value came from that simplification.", "This first-order formula was chosen here over the full quasi-harmonic one because it matched measured expansions better, and this crystal may have been among those compared."]}, "caution": "Some of these results are doubtful; see the notes after them.", "values": {"mean_linear_thermal_expansion_at_300_K_by_PBEsol_in_10⁻⁶/K": 46.9, "mean_linear_thermal_expansion_from_300_to_1000_K_by_PBEsol_in_10⁻⁶/K": null, "mean_Grüneisen_parameter_at_300_K_by_PBEsol": 1.98, "thermal_pressure_coefficient_at_300_K_by_PBEsol_in_MPa/K": 4.59, "Reuss_bulk_modulus_at_300_K_by_PBEsol_in_GPa": "29.2 (and 35.1 at 0 K without vibrations)", "heat_capacity_at_constant_pressure_at_300_K_by_PBEsol_in_J/(K·mol_of_atoms)": 25.0, "volume_at_300_K_with_vibrations_by_PBEsol_in_Å³_per_atom": "17.03 (and 16.23 without them)", "mean_linear_thermal_expansion_at_300_K_in_the_full_quasi-harmonic_approximation_by_PBEsol_in_10⁻⁶/K": null, "share_of_the_positive_part_of_the_expansion_at_300_K_that_modes_with_a_negative_Grüneisen_parameter_cancel_by_PBEsol_in_%": 0}, "structure": {"cell": {"a": 5.113}, "sites": [["Li", "4a", 0, 0, 0], ["Cl", "4b", 0.5, 0.5, 0.5]], "relaxed_in": "r²SCAN", "starting_structure": "a measured one from the Crystallography Open Database"}, "notes_on_the_results": {"notes": ["Thermal expansion, quasi-harmonic to first order, in the DFT code with PBEsol, after relaxing the crystal again in that method, to 16.23 Å³ per atom. The phonons are frozen waves at 2 special wavevectors, in supercells of up to 8 atoms, with the crystal pulled and pushed by up to 0.8%. The wavevectors were chosen by the learned potentials PET-OMAD and PET-MAD, which give 44.4 and 43.9 × 10⁻⁶/K for the mean coefficient, on structures that the potentials relaxed and DFT didn't. In our tests such a set typically missed a denser one's mean coefficient by 1%, and one time in ten by 4%.", "At 300 K the mean linear coefficient is 46.9 × 10⁻⁶/K. The mean coefficient is 28.8 at 100 K, 43.0 at 200 K and 48.4 at 400 K. By 500 K its mean length has changed by over 1.7%, beyond which this first-order theory isn't trusted. At face value, and if the crystal stays solid, it gives 49.1 at 500 K, 49.8 at 700 K, 50.1 at 1000 K, 50.3 at 1300 K and an average of 49.4 from 300 to 1000 K, which isn't counted as a result. The modes and the stiffness are kept as at 0 K, so a real crystal's coefficient usually rises further when hot.", "At 300 K the coefficient is the mean Grüneisen parameter, 1.98, times the heat capacity, 2.31 J/(K cm³), over three times the bulk modulus, 32.6 GPa by Reuss's bound, all at the volume that zero-point motion gives at 0 K. The first two multiply to the thermal pressure coefficient, by which the pressure rises at fixed volume: 4.59 MPa/K. The full quasi-harmonic approximation, which lets the crystal soften as it swells, gives 66.4 × 10⁻⁶/K, which differs by over 15%, and so isn't counted as a result. In our test on alkali halides it was, in PBEsol, 30 to 60% above measurement, and in r²SCAN 10 to 25%, while the first-order value was within 10% in both. Here the full approximation takes each frequency as a straight line in the strain. In our test on seven cubic crystals, a fifth to a third of its rise over the first-order value came from that simplification.", "The lower half of the modes, at 136 cm⁻¹ on average and with 92% of their kinetic energy on Cl, have a Grüneisen parameter of 1.54, and add 18.9 × 10⁻⁶/K to the mean coefficient. For the upper half (246 cm⁻¹, 92% on Li) those are 2.47 and 28.0. In our test, a finer set of wavevectors typically moved such a parameter by under 0.1, but by up to 0.4, and a frequency by up to 6%. No mode at these wavevectors has a negative Grüneisen parameter.", "Zero-point motion changes the static crystal's volume by +2.01%, and warming to 300 K by a further +2.87%, which makes 17.03 Å³ per atom. That takes the bulk modulus from the static crystal's 35.1 GPa to 29.2. The heat capacity at 300 K is 23.1 J/(K·mol of atoms) at constant volume, and 25.0 at constant pressure.", "The calculated modes' frequencies follow, in cm⁻¹ at the volume of 0 K, with each one's Grüneisen parameter under an even pressure in brackets. At q = (1/4, 1/4, 1/4), which stands for 25.0% of the zone: 2 × 79 (2.28), 141 (1.34), 2 × 199 (3.08), 394 (0.93). At q = (3/4, 1/4, 1/4), which stands for 75.0% of the zone: 121 (1.36), 146 (1.83), 179 (0.97), 203 (3.04), 215 (2.91), 301 (1.35). Here q is in the reciprocal axes of the conventional cell.", "In DFT the crystal is stable at the wavevectors that were calculated, near the volume that zero-point motion gives it, and hasn't been tested elsewhere. It is stable throughout the zone in the learned potentials PET-OMAD, PET-MAD and PET-OMat, on structures that the potentials relaxed and DFT didn't. Left out are defects, melting and other changes of phase, and any anharmonicity beyond the modes' shift with strain."], "on_the_method": {"caveats": ["The wavevectors were chosen by the learned potentials PET-OMAD and PET-MAD, which give 44.4 and 43.9 × 10⁻⁶/K for the mean coefficient, on structures that the potentials relaxed and DFT didn't. In our tests such a set typically missed a denser one's mean coefficient by 1%, and one time in ten by 4%.", "The full quasi-harmonic approximation, which lets the crystal soften as it swells and here, as a simplification, takes each frequency as a straight line in the strain, gives 66.4 × 10⁻⁶/K, which differs by over 15%, and so isn't counted as a result. In our test on alkali halides it was, in PBEsol, 30 to 60% above measurement, and in r²SCAN 10 to 25%, while the first-order value was within 10% in both.", "For the upper half (246 cm⁻¹, 92% on Li) those are 2.47 and 28.0. In our test, a finer set of wavevectors typically moved such a parameter by under 0.1, but by up to 0.4, and a frequency by up to 6%."]}}, "run_times": {"this_calculation": ["PBEsol single point, 14 runs: from 1 s (2 atoms, 9×9×9 k-mesh) to 13 s (8 atoms, 84 k-points) on 4 vCPUs (Intel Xeon), summing to 45 s.", "PBEsol relaxation (2 atoms, 7×7×7 k-mesh, 4 steps): 3 s on 4 vCPUs (Intel Xeon).", "The learned potential PET-OMAD, relaxation, and quasi-harmonic phonons in supercells (2-atom unit cell): 21 s on 4 vCPUs (AMD EPYC).", "The learned potential PET-MAD, relaxation, and quasi-harmonic phonons in supercells (2-atom unit cell): 27 s on 4 vCPUs (AMD EPYC).", "The learned potential PET-OMat, relaxation, and quasi-harmonic phonons in supercells (2-atom unit cell): 23 s on 4 vCPUs (AMD EPYC).", "Together these used 7.9 vCPU-minutes."]}}